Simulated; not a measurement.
{"material": "amorphous SiO₂/largely crystalline HfO₂ with an oxide layer of 75% Ge and 25% Mg", "family": "dipole layers between amorphous silica and largely crystalline hafnia", "design": {"dopant": "Mg", "codopant": "Ge", "share": 75}, "added_cations_1e14_per_cm2": {"Ge": 5.44, "Mg": 1.81}, "method": "Learned potentials made this structure. NEP89 quenched the two films, and PET-MAD relaxed them, and then, with every mass set to 25 u, melted the middle of the stack at 5000 K, held it at 3200 K for 4.5 ps, cooled it to 1400 K in 9 ps and then to 100 K, and relaxed it. r²SCAN at 500 eV (PAW, Γ point, dipole correction) then relaxed it for up to 12 steps, towards 0.12 eV/Å. Atoms tagged 0 stayed where the potentials put them, and those tagged 2 moved as one body. The undoped stacks' and crystalline oxides' values were calculated beforehand in the DFT code, with the same PAW files. A threshold shift is the vacuum step of a blank, which is the same stack with a layer of HfO₂, less this stack's.", "check_against_measurements": "This method missed its check: for six elements, differences between mean shifts were 0.32 V off, where 0.25 was allowed and predicting no change gives 0.44. That supports a large change's direction, and not its size. The other quantities are unchecked. No measured shift was compared for Ge.", "limits": "There is no silicon channel, gate metal or fixed charge, and the layer was put at the interface by hand. The potentials have no explicit long-range electrostatics. PET-MAD's energies favour large dipoles more than r²SCAN's do, so it probably exaggerates differences between layers. The slab's free faces can set its gap. The melt's height is fixed by an assumed volume for each oxide, which the added thickness mostly repeats.", "note": "This is one small glass. Its step scatters from glass to glass by 0.6 to 1.2 V, depending on the layer, so only the mean of many is a prediction. A state's shares are as the DFT code divides it among the atoms, and another division would give other shares.", "zero_of_the_shifts": "The blank only adds HfO₂ to HfO₂, which should shift nothing, yet its vacuum step lies 0.26 ± 0.05 V from that of the stack with no layer, for an unknown cause. So the zero of these shifts is unsure by about that much, and those from the blank were mostly more negative than the measured ones. This layer's mean shift is negative from the blank and positive from the stack with no layer, so the calculation doesn't show which way it moves a threshold.", "threshold_shift_of_all_cells_V": {"mean": -0.193, "standard_error": 0.07, "cells": 127, "mean_from_the_stack_with_no_layer": 0.063}, "r2SCAN": {"vacuum_step_hafnia_less_silica_eV": -2.38, "slab_gap_eV": 3.153, "highest_filled_state_shares": {"Si": 0.04, "O": 0.94, "Hf": 0.0, "Ge": 0.0, "Mg": 0.01}, "lowest_empty_state_shares": {"Si": 0.0, "O": 0.42, "Hf": 0.56, "Ge": 0.02, "Mg": 0.0}, "threshold_shift_V": 0.075, "largest_force_left_eV_per_angstrom": 0.065, "dopants": {"Ge": {"effective_coordination_number": 4.43, "oxygen_bond_angstrom": 1.781, "share_of_its_oxygens_on_Si": 0.35, "share_of_its_oxygens_on_Hf": 0.57}, "Mg": {"effective_coordination_number": 4.36, "oxygen_bond_angstrom": 2.029, "share_of_its_oxygens_on_Si": 0.67, "share_of_its_oxygens_on_Hf": 0.17}}, "Si_O_Si_bridges": 40, "oxygens_on_one_Si": 16, "O_O_bonds": 0}, "structure_from_the_learned_potentials": {"cell_angstrom": [10.5, 10.5, 29.0], "elements": "Si O Si Si Si O O Si O O Si O O O O O Si O Si O O O O Si O Si Si O O O O Si O O O Si Si Si O O O Si Si Si Si O Si O O O O O O Si O O Si O O O O O O O O O Si O O Si O O Hf Hf O O O O Hf O Hf O O O O O O O Hf O O O O Hf Hf O O O Hf Hf O O Hf Hf O O O Hf O O O O O O O Hf Hf O Hf O O O O O O O O Hf O Hf O Hf Hf O O Hf O Hf O Hf O Hf Hf O Ge O Mg Ge O O Ge O Ge O O O O O O O O Mg Ge O O Ge", "tags": "0001010000011000011101010110001101000011101101101010110000110100111010112122212111221112112122221221222122112211222122111122111212112112212211111111111111111111111111", "positions_angstrom": [[4.517, 4.554, 6.29], [3.075, 4.313, 6.983], [4.161, 9.939, 6.307], [10.234, 8.106, 12.44], [8.043, 7.101, 6.373], [4.354, 0.617, 10.308], [4.951, 3.144, 5.634], [3.866, 0.668, 8.788], [1.1, 3.578, 8.65], [8.564, 9.489, 8.739], [5.426, 1.963, 6.651], [0.054, 9.21, 13.587], [6.439, 3.845, 13.714], [9.339, 2.092, 8.378], [1.422, 2.11, 6.543], [8.844, 5.83, 5.776], [1.598, 0.598, 7.124], [9.14, 7.114, 13.175], [4.107, 9.956, 11.458], [7.142, 9.323, 11.133], [9.036, 8.365, 6.435], [1.02, 7.274, 11.956], [6.899, 2.22, 7.216], [9.353, 6.216, 14.542], [2.257, 0.732, 8.602], [4.839, 6.992, 11.048], [8.494, 9.645, 10.38], [7.51, 6.721, 7.87], [4.508, 1.939, 8.004], [8.569, 0.456, 6.482], [2.601, 10.307, 12.025], [1.915, 0.99, 12.868], [5.689, 4.797, 7.397], [3.426, 6.193, 11.374], [2.621, 10.382, 6.088], [6.006, 6.187, 8.169], [9.541, 4.578, 6.492], [8.461, 1.982, 6.997], [4.219, 8.514, 10.741], [5.562, 6.272, 9.728], [9.715, 8.846, 11.094], [9.264, 9.726, 7.271], [2.284, 6.406, 12.486], [2.519, 3.799, 13.619], [1.624, 3.633, 7.097], [2.758, 2.381, 12.865], [0.44, 10.056, 14.903], [5.227, 0.574, 5.836], [8.552, 0.804, 10.85], [0.638, 4.596, 6.233], [1.664, 0.506, 14.412], [5.017, 7.252, 7.448], [0.917, 9.022, 16.101], [5.181, 4.123, 14.7], [9.304, 4.631, 8.125], [4.519, 5.859, 5.299], [5.155, 7.275, 5.822], [0.322, 10.137, 7.316], [2.767, 7.166, 13.862], [5.16, 10.196, 12.632], [6.736, 7.377, 5.438], [2.658, 5.543, 16.515], [4.384, 8.617, 5.401], [4.37, 9.854, 7.947], [0.326, 6.536, 15.121], [9.768, 3.42, 10.612], [7.962, 3.461, 14.144], [8.979, 3.137, 5.975], [5.799, 7.002, 12.294], [10.008, 3.449, 9.01], [1.666, 4.907, 12.814], [9.0, 7.642, 18.038], [3.737, 2.856, 22.181], [2.103, 6.407, 19.629], [8.98, 1.445, 21.695], [3.739, 1.483, 23.655], [1.989, 3.974, 21.878], [3.819, 2.624, 20.103], [0.238, 2.859, 22.176], [7.124, 10.419, 20.125], [5.51, 1.128, 19.598], [8.72, 4.63, 18.867], [5.485, 1.445, 21.695], [3.734, 6.743, 23.626], [1.436, 10.229, 18.869], [7.351, 1.071, 17.886], [6.311, 4.857, 18.716], [1.992, 9.23, 21.867], [5.403, 6.329, 19.466], [3.168, 0.936, 17.488], [7.237, 4.304, 23.699], [0.232, 2.465, 20.018], [3.734, 4.301, 23.701], [0.24, 8.113, 22.147], [5.485, 5.452, 23.265], [8.986, 3.97, 21.884], [3.738, 7.911, 19.918], [3.743, 9.539, 23.685], [8.99, 0.189, 23.273], [0.191, 8.822, 18.096], [5.485, 3.971, 21.889], [0.239, 4.304, 23.694], [7.24, 8.11, 22.151], [7.804, 0.572, 15.661], [0.236, 6.743, 23.619], [5.483, 6.698, 21.673], [3.738, 0.171, 19.947], [9.12, 6.431, 19.607], [5.494, 9.228, 21.87], [1.989, 6.703, 21.669], [5.42, 0.395, 15.744], [5.341, 2.466, 17.935], [7.234, 1.485, 23.656], [0.241, 9.541, 23.685], [0.239, 1.484, 23.646], [8.782, 1.247, 19.597], [3.741, 8.111, 22.148], [7.234, 6.744, 23.627], [7.304, 3.289, 17.94], [5.748, 7.953, 15.011], [1.734, 3.37, 14.99], [10.454, 4.625, 16.956], [8.981, 6.7, 21.669], [7.244, 9.54, 23.69], [7.739, 2.722, 15.615], [5.358, 9.752, 18.217], [7.246, 7.549, 19.981], [1.989, 5.452, 23.257], [8.181, 6.572, 15.63], [7.234, 2.857, 22.182], [9.265, 10.017, 18.793], [7.402, 9.101, 18.574], [8.987, 5.451, 23.26], [1.906, 7.655, 18.017], [6.018, 7.314, 17.608], [5.492, 0.189, 23.274], [1.993, 1.447, 21.693], [2.14, 7.288, 15.695], [8.989, 9.228, 21.868], [1.992, 0.189, 23.271], [3.686, 5.359, 19.458], [2.246, 1.652, 19.454], [3.283, 9.346, 18.501], [0.228, 7.793, 19.996], [6.502, 6.687, 15.999], [0.472, 1.338, 12.205], [6.414, 8.616, 13.065], [10.385, 3.781, 18.579], [1.664, 3.16, 18.018], [7.477, 10.32, 13.922], [1.572, 4.189, 16.503], [3.929, 4.598, 13.828], [9.526, 2.031, 11.638], [9.756, 0.357, 15.629], [9.045, 4.646, 14.166], [5.753, 5.112, 15.871], [0.463, 5.229, 19.588], [8.399, 2.391, 12.96], [7.19, 2.578, 19.968], [4.5, 2.839, 15.416], [9.281, 2.452, 18.024], [6.89, 0.524, 12.203], [5.408, 9.186, 16.33], [3.698, 8.685, 16.523], [7.282, 9.29, 16.543], [4.505, 1.63, 16.635]]}, "structure_after_r2SCAN": {"cell_angstrom": [10.5, 10.5, 29.0], "elements": "Si O Si Si Si O O Si O O Si O O O O O Si O Si O O O O Si O Si Si O O O O Si O O O Si Si Si O O O Si Si Si Si O Si O O O O O O Si O O Si O O O O O O O O O Si O O Si O O Hf Hf O O O O Hf O Hf O O O O O O O Hf O O O O Hf Hf O O O Hf Hf O O Hf Hf O O O Hf O O O O O O O Hf Hf O Hf O O O O O O O O Hf O Hf O Hf Hf O O Hf O Hf O Hf O Hf Hf O Ge O Mg Ge O O Ge O Ge O O O O O O O O Mg Ge O O Ge", "tags": "0001010000011000011101010110001101000011101101101010110000110100111010112122212111221112112122221221222122112211222122111122111212112112212211111111111111111111111111", "positions_angstrom": [[4.517, 4.554, 6.29], [3.075, 4.313, 6.983], [4.161, 9.939, 6.307], [10.291, 7.922, 12.294], [8.043, 7.101, 6.373], [4.419, 0.551, 10.282], [4.951, 3.144, 5.634], [3.866, 0.668, 8.788], [1.1, 3.578, 8.65], [8.564, 9.489, 8.739], [5.426, 1.963, 6.651], [0.223, 8.98, 13.437], [6.57, 3.688, 13.572], [9.339, 2.092, 8.378], [1.422, 2.11, 6.543], [8.844, 5.83, 5.776], [1.598, 0.598, 7.124], [9.203, 6.941, 13.053], [4.183, 9.83, 11.37], [7.163, 9.176, 11.081], [9.036, 8.365, 6.435], [1.019, 7.056, 11.736], [6.899, 2.22, 7.216], [9.473, 5.99, 14.369], [2.257, 0.732, 8.602], [4.876, 6.863, 10.987], [8.51, 9.541, 10.349], [7.51, 6.721, 7.87], [4.508, 1.939, 8.004], [8.569, 0.456, 6.482], [2.629, 10.081, 11.832], [1.976, 0.788, 12.657], [5.689, 4.797, 7.397], [3.445, 6.063, 11.134], [2.621, 10.382, 6.088], [6.006, 6.187, 8.169], [9.541, 4.578, 6.492], [8.461, 1.982, 6.997], [4.337, 8.397, 10.657], [5.65, 6.17, 9.721], [9.739, 8.726, 11.013], [9.264, 9.726, 7.271], [2.298, 6.202, 12.236], [2.6, 3.578, 13.298], [1.624, 3.633, 7.097], [2.816, 2.169, 12.535], [0.639, 9.847, 14.721], [5.227, 0.574, 5.836], [8.557, 0.685, 10.792], [0.638, 4.596, 6.233], [1.836, 0.315, 14.219], [5.017, 7.252, 7.448], [1.13, 8.8, 15.9], [5.233, 3.95, 14.449], [9.304, 4.631, 8.125], [4.519, 5.859, 5.299], [5.155, 7.275, 5.822], [0.322, 10.137, 7.316], [2.825, 6.932, 13.608], [5.198, 10.072, 12.579], [6.736, 7.377, 5.438], [2.803, 5.265, 16.228], [4.384, 8.617, 5.401], [4.37, 9.854, 7.947], [0.435, 6.326, 14.963], [9.777, 3.344, 10.616], [8.082, 3.293, 14.01], [8.979, 3.137, 5.975], [5.779, 6.811, 12.271], [10.008, 3.449, 9.01], [1.718, 4.689, 12.535], [9.269, 7.283, 17.775], [4.026, 2.45, 21.908], [2.389, 6.05, 19.336], [9.269, 1.039, 21.423], [4.028, 1.078, 23.382], [2.279, 3.568, 21.606], [4.098, 2.265, 19.828], [0.527, 2.453, 21.904], [7.382, 10.047, 19.831], [5.779, 0.802, 19.303], [9.01, 4.219, 18.727], [5.774, 1.039, 21.422], [4.024, 6.337, 23.353], [1.694, 9.895, 18.637], [7.566, 0.796, 17.656], [6.641, 4.593, 18.39], [2.281, 8.824, 21.594], [5.67, 5.98, 19.2], [3.435, 0.664, 17.268], [7.526, 3.898, 23.427], [0.515, 2.097, 19.752], [4.023, 3.895, 23.428], [0.53, 7.708, 21.874], [5.774, 5.046, 22.992], [9.275, 3.565, 21.612], [4.013, 7.549, 19.65], [4.032, 9.134, 23.412], [9.279, -0.217, 23.0], [0.438, 8.494, 17.872], [5.774, 3.566, 21.616], [0.528, 3.898, 23.421], [7.529, 7.704, 21.878], [8.018, 0.351, 15.462], [0.526, 6.338, 23.346], [5.772, 6.293, 21.4], [4.013, -0.181, 19.687], [9.392, 6.065, 19.331], [5.784, 8.822, 21.597], [2.279, 6.297, 21.396], [5.639, 0.224, 15.508], [5.606, 2.227, 17.675], [7.524, 1.08, 23.384], [0.531, 9.135, 23.412], [0.528, 1.079, 23.373], [9.034, 0.887, 19.326], [4.03, 7.705, 21.876], [7.524, 6.338, 23.355], [7.603, 2.977, 17.691], [5.942, 7.774, 14.791], [1.836, 3.14, 14.674], [10.634, 4.286, 16.723], [9.27, 6.294, 21.397], [7.533, 9.134, 23.418], [7.885, 2.56, 15.485], [5.599, 9.469, 17.93], [7.532, 7.181, 19.73], [2.278, 5.046, 22.985], [8.272, 6.197, 15.464], [7.524, 2.451, 21.909], [9.484, 9.686, 18.452], [7.64, 8.723, 18.299], [9.276, 5.045, 22.987], [2.168, 7.338, 17.75], [6.23, 7.038, 17.402], [5.781, -0.217, 23.001], [2.282, 1.041, 21.421], [2.292, 7.035, 15.455], [9.279, 8.823, 21.595], [2.282, -0.216, 22.998], [3.966, 5.001, 19.154], [2.517, 1.308, 19.171], [3.538, 9.01, 18.252], [0.5, 7.428, 19.733], [6.601, 6.454, 15.758], [0.495, 1.118, 12.08], [6.513, 8.446, 12.889], [10.659, 3.411, 18.334], [1.91, 2.841, 17.72], [7.624, 10.09, 13.758], [1.746, 3.891, 16.222], [4.027, 4.339, 13.478], [9.574, 1.885, 11.545], [9.961, 0.172, 15.42], [9.216, 4.425, 13.936], [5.667, 5.003, 15.602], [0.76, 4.88, 19.31], [8.474, 2.155, 12.902], [7.456, 2.22, 19.733], [4.58, 2.65, 15.175], [9.554, 2.083, 17.762], [6.926, 0.409, 12.135], [5.609, 9.021, 16.065], [3.903, 8.456, 16.248], [7.511, 9.044, 16.291], [4.711, 1.449, 16.396]]}, "run_times": ["melt and quench of 2 cells with the learned potential PET-MAD, 64 runs (166 atoms): 1,960 to 6,501 s each on 4 vCPUs (AMD EPYC, Intel Xeon).", "r²SCAN relaxation, 128 runs (166 atoms): 92 to 930 s each on 16 vCPUs (AMD EPYC, Intel Xeon).", "HSE06 single point, 4 runs (166 atoms): 463 to 975 s each on 16 vCPUs (AMD EPYC, Intel Xeon)."]}